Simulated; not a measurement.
{"formula": "IrPtCu2", "space_group": "R-3m", "property": "magnetocrystalline anisotropy and orbital moments", "method": {"name": "r²SCAN with spin–orbit coupling, in the projected form, by second variation, summed by tetrahedra", "program": "dft", "known_error": "On 20 ferromagnetic metals in our tests, given their measured structures and orders, it had the measured easy direction for 16 and the anisotropy constant within a factor of two for 10, but another order can reverse its sign. r²SCAN has no unique form for spins that can tilt. On 60 random magnets with small cells, in the DFT code but with smearing, older PAW data and coarser k-meshes, the spin–orbit part in its multicollinear form, which we trust less, differed from the projected form's by a median of 21%, and had the other sign for 6. In the projected form, second variation came within 10% of self-consistent runs for 56 of the 58 of those that had both."}, "notes": ["With so heavy an element, second variation can be a third off a self-consistent result.", "The anisotropy is for 0 K, and includes the dipolar energy. We haven't tested the orbital moments against measurements."], "caution": "The crystal's structure or ground state is in some doubt; see the notes after the results.", "values": {"anisotropy_constant_MJ_per_m3": -6.3, "anisotropy_energy_meV_per_magnetic_atom": -2.1, "easy_plane_at_right_angles_to": "c", "direction_is_clear_of_the_k_point_error": true, "spin_magnetisation_T": 0.1, "orbital_moments_μB": {"spins along c": {"Ir": 0.009, "Pt": 0.008, "Cu": 0.002}, "spins along a": {"Ir": 0.109, "Pt": 0.01, "Cu": -0.004}}}, "structure": {"cell": {"a": 2.692, "c": 25.557}, "sites": [["Ir", "3a", 0, 0, 0], ["Pt", "3b", 0, 0, 0.5], ["Cu", "6c", 0, 0, 0.2509]], "relaxed_in": "r²SCAN", "starting_structure": "a calculated one from the Alexandria database"}, "ground_state": {"method": "r²SCAN", "program": "dft", "energy_above_hull_meV_per_atom": 87, "magnetic_order": "ferromagnetic", "kind_of_order_is_decided_in_this_method": false}, "notes_on_the_results": {"notes": ["Spin–orbit coupling is added to the collinear state by second variation. In r²SCAN the spin moments within atomic spheres are Ir 0.34, Cu 0.05 μB.", "The spins lie in the plane at right angles to c. Along c they cost 2.10 meV per magnetic atom more, so K = −6.30 MJ/m³, to within about 0.61 from the k-points and how they are summed.", "In meV per magnetic atom, the energy along a less that along c is made of −1.70 from spin–orbit coupling in second variation with smearing, −0.40 from removing the smearing and +0.00 from the dipolar fields between the atoms (without a sample's shape). Half the change in each element's spin–orbit energy is Ir −1.67, Pt +0.02, Cu +0.07. That splits what two elements cause together equally between them, and would add up to the first part if second order were exact.", "Orbital moments are means over a site's atoms, projected on orthogonalised (Löwdin) atomic orbitals, in second variation, and positive where parallel to the atom's spin.", "The anisotropy field 2|K|/M would be 159.4 T, but no field, magnetic hardness or energy product is given as a value where μ₀M is under 0.2 T.", "The dipolar part is summed over the spin density of the run without spin–orbit coupling. It leaves out each atom's field on itself, taking an atom to be all the points that lie nearest to it.", "In its projected form, r²SCAN sees the spin density only along the direction that is being tested, so a tilt of the spins away from that direction has no exchange field.", "The finest k-mesh has 21,168 points. The directions' energies are summed on it by tetrahedra, which have no smearing but converge more slowly with the k-mesh. The density, the spin and orbital moments and the elements' shares have a Gaussian smearing of 0.1 eV. The PAW data and the cutoff, of 627 eV, are the defaults of the DFT code.", "The remaining notes are on the crystal's structure and ground state.", "The magnetic order is undecided, since the lowest states are too close to rank with confidence. DFT often gives a metal weak moments that the real one lacks, so this one's may not be real.", "The moments vanish in a run with spin–orbit coupling, so the magnetic order that is given may exist only without it."]}, "run_times": {"this_property": ["r²SCAN single point (4 atoms, 784 k-points, spin-polarised): 19 s on 4 vCPUs (Intel Xeon).", "NumPy and SciPy, dipolar sum over the spin density: 2 s on 4 vCPUs (Intel Xeon).", "r²SCAN single point with force-theorem magnetic anisotropy, continued from the converged state, 2 runs (4 atoms, 784 k-points, spin-polarised): 1.9 min (6,272-point k-mesh for the non-self-consistent bands) and 4.1 min (21,168-point k-mesh for the non-self-consistent bands) on 4 vCPUs (Intel Xeon).", "Together these used 25 vCPU-minutes."]}}